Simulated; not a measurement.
{"formula": "Pr4O4(PO4)Cl", "space_group": "Pmn2_1", "property": "piezoelectric response", "method": {"name": "r²SCAN, from the Berry phases and stresses of strained cells, the Born charges and the vibrations at Γ, at 0 K", "program": "our DFT code", "known_error": "In our tests of r²SCAN on three crystals like wurtzite, d₃₃ was 2 to 20% from the measured one, and a soft crystal's coefficients, or those whose electrons' and atoms' parts largely cancel, can be much further off; none of those tests used our PAW files with 4f in the core."}, "notes": ["The coefficients are the independent ones of one domain, in Voigt's notation, with x along a and y in the plane of a and b. e is for a held strain, and d for a free crystal. Both change sign in the inverted crystal.", "The remaining notes are on the crystal's structure and ground state.", "Pr is calculated as trivalent, with its 4f electrons held in the core, so their moment and levels are left out. Its PAW file is pslibrary's, regenerated with an added f projector that was set by agreement with VASP.", "Pr's filled 4f level can really lie above the anions' bands, and narrow the gap greatly.", "The gap in r²SCAN is usually too narrow, unless a real 4f level lies inside it."], "caution": "The crystal's structure or ground state is in some doubt; see the notes after the results.", "values": {"largest_longitudinal_e_C_per_m2": 0.71, "largest_longitudinal_d_pC_per_N": 11.0, "largest_shear_d_pC_per_N": 29.0, "size_of_hydrostatic_d_pC_per_N": 0.5, "largest_longitudinal_g_mV_m_per_N": 63.8, "largest_thickness_coupling_k2_percent": 2.2, "largest_shear_thickness_coupling_k2_percent": 13.5, "largest_clamped_film_e31f_C_per_m2": 1.24, "largest_harvesting_figure_GPa": null, "e_C_per_m2": {"e15": 0.96, "e24": -0.06, "e31": -0.07, "e32": -0.06, "e33": 0.01}, "d_pC_per_N": {"d15": 29.0, "d24": -1.0, "d31": -0.6, "d32": -0.3, "d33": 0.4}, "elastic_constants_GPa": {"C11": 144, "C12": 76.7, "C13": 80.4, "C22": 116, "C23": 62.0, "C33": 187, "C44": 55.3, "C55": 33.1, "C66": 27.1}}, "structure": {"cell": {"a": 13.161, "b": 5.824, "c": 5.885}, "sites": [["Pr", "4b", 0.1599, 0.0116, 0], ["Pr", "4b", 0.1668, 0.4927, 0.4717], ["P", "2a", 0, 0.5271, 0.9393], ["O", "2a", 0, 0.4392, 0.69], ["O", "2a", 0, 0.7919, 0.9326], ["O", "4b", 0.0944, 0.4359, 0.064], ["O", "4b", 0.2335, 0.7548, 0.7406], ["O", "4b", 0.2531, 0.7589, 0.2329], ["Cl", "2a", 0, -0.0221, 0.4057]], "relaxed_in": "r²SCAN", "starting_structure": "a calculated one from the Materials Project"}, "ground_state": {"method": "r²SCAN", "program": "our DFT code", "energy_above_hull_meV_per_atom": 2, "magnetic_order_without_4f_moments": "none"}, "notes_on_the_results": {"notes": ["The longitudinal e is largest in size along (x, y, z) = (0.81, 0.00, 0.58), at +0.71 C/m². Of that, −0.15 comes from the electrons with the atoms held, and +0.86 from the atoms' shifts, to which the vibration at 56 cm⁻¹ (73% Cl and 21% Pr, by kinetic energy) gives +0.61.", "A plate's most nearly longitudinal thickness vibration has a coupling k² of up to 2.2%, with the plate's normal along (x, y, z) = (0.82, 0.00, 0.57). Along it, the static permittivity with the cell held is 17.9, and the stiffness against stretching is 149 GPa. A shear thickness vibration's k² is up to 13.5%, with the normal along a. Its motion is along (x, y, z) = (0.00, 0.00, 1.00), with an e of 0.96 C/m² in size and a stiffness at zero field of 33.1 GPa. The static permittivity along that normal is 20.0.", "In a film that its substrate holds in the plane, the transverse coefficient e₃₁,f, which is the charge on its faces for a stretch in the plane, is up to 1.24 C/m² in size, with the film's normal along (x, y, z) = (0.86, 0.00, 0.52). With that normal, e₃₁,f is −1.24 C/m² for a stretch along (x, y, z) = (−0.52, 0.00, 0.86), against −0.29 for one across that. Of the −1.24, +0.25 comes from the electrons with the atoms held, and −1.49 from the atoms' shifts, to which the vibration at 56 cm⁻¹ (73% Cl and 21% Pr, by kinetic energy) gives −1.03. Its square over the permittivity is too unsure to count as a result, since a small error in the forces would change that by more than a quarter.", "In size, the largest longitudinal d is 11.0 pC/N, along (x, y, z) = (0.81, 0.00, 0.58). The largest voltage coefficient g of a plate with electrodes on its faces, which is d over the free crystal's permittivity, both along its normal, is 63.8 mV m/N, along (x, y, z) = (0.76, 0.00, 0.65). The largest shear coefficient of any cut is 29.0 pC/N in size, with the field along a, and the shear in a plane that contains the field. The hydrostatic coefficient, which is the polarisation that an equal pressure on all sides gives, is 0.5 pC/N in size. For a field along the polar axis, in whichever sense gives the larger result, the least of the three principal strain coefficients is −0.4 pC/N. That is no further from zero than its error of 0.8 pC/N, so its sign isn't settled.", "Those oversensitive figures came out as follows: e₃₁,f²/ε 9.2 GPa.", "The remaining notes are on the crystal's structure and ground state.", "The crystal's relaxation moved far from the starting structure."]}, "run_times": {"this_property": ["Our DFT code, r²SCAN DFPT Γ-point phonons, permittivity and Born charges with their ground state (28 atoms, 24 k-points, 96-point k-mesh for the field's response in a reduced basis): 18 min on 16 vCPUs (AMD EPYC).", "Our DFT code, r²SCAN single point with Berry-phase polarisation (28 atoms, 50 k-points): 39 s on 4 vCPUs (AMD EPYC).", "Our DFT code, r²SCAN single point with Berry-phase polarisation, 6 runs (28 atoms, 50 k-points): 15 to 26 s each on 16 vCPUs (AMD EPYC), summing to 1.9 min.", "Together these used 5.4 vCPU-hours."]}}